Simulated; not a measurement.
{"formula": "Li2PdP2O7", "space_group": "Imma", "property": "spin–orbit splittings at the band edges", "method": {"name": "r²SCAN with spin–orbit coupling", "program": "dft", "known_error": "In our tests on 11 semiconductors with no atom heavier than tellurium, r²SCAN's split-off energies were typically 5% under the measured ones (in Carrier and Wei, arXiv:cond-mat/0403409), while its gaps are usually too narrow, and its spin splittings have had only one test against measurement (Sakano et al., arXiv:1205.3005)."}, "notes": ["The bands, and so the gap, were made self-consistent with spin–orbit coupling, with no atom moved.", "The crystal has an inversion, which with time reversal keeps every level twofold, so no band's spins are split.", "Coordinates of k are in the reciprocal axes of the conventional cell.", "The remaining notes are on the crystal's structure and ground state.", "A real form can lie above another if it is made at high pressure or temperature. DFT can also misrank two forms, as r²SCAN puts rutile above anatase, and hcp Co above bcc.", "In our tests on compounds of Rh, Ir, Pd, Pt or Au with oxygen or a halogen, the gap in r²SCAN was typically 30 to 50% narrower than HSE06's, which may itself be too wide."], "caution": "The crystal's structure or ground state is in some doubt; see the notes after the results.", "structure": {"cell": {"a": 6.39, "b": 13.036, "c": 7.176}, "sites": [["Li", "8g", 0.25, 0.0212, 0.25], ["Pd", "4c", 0.25, 0.25, 0.25], ["P", "8h", 0, 0.1399, 0.5549], ["O", "4e", 0, 0.25, 0.6555], ["O", "8h", 0, 0.0585, 0.7019], ["O", "16j", 0.2003, 0.1352, 0.4352]], "relaxed_in": "r²SCAN", "starting_structure": "a measured one from the Crystallography Open Database"}, "values": {"r²SCAN_gap_without_the_coupling_eV": 1.3, "r²SCAN_gap_with_the_coupling_eV": 1.3, "valence_top_at": "Γ", "conduction_bottom_at": "zone-boundary point k = (0, 0.5, 0.5)", "valence_spin_splitting_meV": 0, "valence_spin_splitting_coefficient_α_eV_Å": 0, "conduction_spin_splitting_meV": 0, "conduction_spin_splitting_coefficient_α_eV_Å": 0}, "ground_state": {"method": "r²SCAN", "program": "dft", "energy_above_hull_meV_per_atom": 7, "magnetic_order": "none"}, "notes_on_the_results": {"notes": ["Without the coupling, neither edge is a threefold level that lies clear of the other bands, so no split-off energy is given.", "The remaining notes are on the crystal's structure and ground state.", "The crystal's relaxation moved far from the starting structure.", "Its volume ends 9% larger and its cell's c ends 23% longer than in the measured structure from which it began, which is beyond the usual error.", "The crystal lies 7 meV per atom above another structure of this formula, one built by analogy with a form of Na₂PdP₂O₇, in space group Imma too but with its atoms arranged differently."]}, "run_times": {"this_property": ["r²SCAN+SOC single point with band energies (24 atoms, 32 k-points, with a search for the band edges over many further k-points): 19 s on 16 vCPUs (AMD EPYC)."]}}